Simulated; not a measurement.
{"formula": "TlZnMoF6", "space_group": "Imma", "property": "magnetic ordering temperature, exchange couplings and magnons", "method": {"name": "r²SCAN+U (U = 2.7 eV on Mo) fit to collinear orders' energies, with a classical Monte Carlo", "program": "The DFT code and UppASD 6.0.2", "known_error": "On oxides and fluorides with a U it was mostly too low, and came within a quarter of the measured ordering temperature for 7 of 9 in our first test but only 1 of 11 in a second, where it gave 0.1 to 2 times the measured one, and it was far too high for a ferromagnetic iodide."}, "notes": ["These values belong to the calculated collinear order, which may well not be the real one, and another order would have others.", "The couplings are from the energies of collinear orders, with the relaxed crystal held. 14 runs were made, in cells of up to 36 atoms. The k-meshes have 18 to 27 points.", "The model leaves out anisotropy, which can hold a collinear order against a small gain.", "The Curie–Weiss temperature is much rougher than an ordering temperature, and can have the wrong sign where couplings compete.", "A coupling's neighbours are the number of such pairs that an atom of its first site has, on average.", "With the same couplings, quantum spins S would have mean-field and Curie–Weiss temperatures (S + 1)/S times as large as these classical ones.", "With a U the couplings and magnons may still be too strong. Classical spins order too low, which can hide that in the temperature.", "The values leave out spin–orbit coupling.", "The remaining notes are on the crystal's structure and ground state.", "The gap in r²SCAN+U may be too narrow, but a U on Mo or W can also open a gap in a crystal that is really a metal.", "r²SCAN+U can choose the wrong magnetic order, or give one to a crystal that really has none."], "caution": "Some of these results are doubtful; see the notes after them.", "values": {"neel_temperature_K": null, "mean_field_temperature_K": null, "curie_weiss_temperature_K": -3.3, "model_keeps_the_order": false, "magnon_bandwidth_meV": null, "mean_spins_with_what_they_induce_μB": {"Mo": 3.0}, "chief_couplings": [{"pair": "Mo–Mo", "distance_Å": 3.82, "neighbours": 2, "spins": "opposed", "J_meV": -0.49}, {"pair": "Mo–Mo", "distance_Å": 6.54, "neighbours": 4, "spins": "opposed", "J_meV": 0.02}, {"pair": "Mo–Mo", "distance_Å": 7.65, "neighbours": 2, "spins": "parallel", "J_meV": 0.02}]}, "structure": {"cell": {"a": 7.404, "b": 7.649, "c": 10.774}, "sites": [["Tl", "4e", 0, 0.25, 0.5434], ["Zn", "4c", 0.25, 0.25, 0.25], ["Mo", "4a", 0, 0, 0], ["F", "4e", 0, 0.25, 0.3058], ["F", "4e", 0, 0.25, 0.9245], ["F", "16j", 0.2112, 0.0651, 0.1153]], "relaxed_in": "r²SCAN+U (U = 2.7 eV on Mo)", "starting_structure": "a calculated one from the Alexandria database"}, "ground_state": {"method": "r²SCAN+U", "program": "dft", "energy_above_hull_meV_per_atom": 9, "magnetic_order": "antiferromagnetic"}, "notes_on_the_results": {"notes": ["They are fitted to E = −Σ J e·e over pairs of unit vectors, so a positive J favours parallel spins. There are 6 couplings, out to 7.6 Å, which take in those of longer bonds. Of the couplings, 3 are too small to tell from none, and taken as none. The fit misses the energies by 0.01 meV per spin, where those energies span 1.0 meV per spin. One of the orders lies 0.07 meV per spin below the calculated order.", "All of one atom's couplings add up to: Mo +0.94 meV. In such a sum each counts as positive where it favours this order. In the model, parallel spins lie 0.90 meV per spin above this order, with the structure held.", "Cooled in UppASD, the model ends in another collinear order, 0.07 meV per spin below this order. That gain is 13.2% of the cooled state's energy. In that state the Mo–Mo pairs at 6.54 Å that are opposed in this order have a mean cosine of +1.00.", "In a classical Monte Carlo (UppASD) the cooled state orders at 1.5 K, against 4.2 K in mean field. Since that state isn't the collinear order that was calculated, neither of its temperatures is given as a value."]}, "run_times": {"this_property": ["r²SCAN+U single point, 2 runs (18 atoms, 3×3×3 k-mesh, spin-polarised): 11 to 19 s each on 4 vCPUs.", "r²SCAN+U single point, 12 runs (36 atoms, spin-polarised): from 8 s to 27 s (both of those: 18 k-points) on 16 vCPUs, summing to 3.3 min.", "UppASD, classical Heisenberg Monte Carlo temperature scan with the model's ground state (2 spins and 8 couplings per cell, supercells of some thousands of spins): 37 s on 16 vCPUs (AMD EPYC).", "Together these used 64 vCPU-minutes."]}}